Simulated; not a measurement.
{"formula": "Sm2Mn3Sb4S12", "space_group": "P-1", "property": "relaxed structure and ground state", "method": {"name": "PBEsol", "program": "VASP 6.6.1", "in_general": "The crystal is relaxed with density functional theory in VASP, a plane-wave PAW code, using PBEsol, a GGA functional, with spin. DFT starts from a learned potential's guess (PET-MAD or PET-OMat) where that lies near the starting structure, and from the starting structure too where the guess goes far. A few collinear magnetic orders are tried wherever a moment survives, and the relaxation keeps the starting symmetry unless such an order lowers it. All this is at 0 K, for perfectly ordered crystals, without zero-point energy, spin–orbit coupling, a Hubbard U or long-range dispersion forces. VASP gives the energies, forces and stresses, and our own optimiser moves the atoms and the cell, with the stress corrected for the finite cutoff.", "caveats": ["Sm's empty 4f level may really lie below the conduction band, and narrow the gap.", "Holding 4f in the core can leave false steps in formation energy against La and Lu, which keep it in the valence. We haven't measured them in PBEsol. A frozen 4f shell overstates the lanthanides' contraction. In our r²SCAN tests against measured cells, insulators' volumes were typically 2% too large with Pr or Nd and 1 to 2% too small with Dy to Tm, against 0.5% too large with Y, La or Lu.", "Our PAW files hold the 4f electrons of Sm in the core, as those of a trivalent ion, so its 4f moments and levels are left out unless a method treats that shell by name."]}, "notes": ["Sm is calculated as trivalent, with its 4f electrons held in the core, so their moment and levels are left out.", "Holding 4f in the core can leave false steps in formation energy against La and Lu, which keep it in the valence. We haven't measured them in PBEsol. A frozen 4f shell overstates the lanthanides' contraction. In our r²SCAN tests against measured cells, insulators' volumes were typically 2% too large with Pr or Nd and 1 to 2% too small with Dy to Tm, against 0.5% too large with Y, La or Lu. Sm's empty 4f level may really lie below the conduction band, and narrow the gap."], "structure": {"cell": {"a": 3.827, "b": 9.944, "c": 11.822, "alpha": 92.97, "beta": 98.62, "gamma": 100.62}, "sites": [["Sm", "2i", 0.1116, 0.3409, 0.8612], ["Mn", "1a", 0, 0, 0], ["Mn", "2i", 0.2485, 0.9932, 0.386], ["Sb", "2i", 0.2802, 0.7351, 0.814], ["Sb", "2i", 0.4771, 0.3383, 0.5448], ["S", "2i", 0.0805, 0.4767, 0.6507], ["S", "2i", 0.1367, 0.0781, 0.199], ["S", "2i", 0.1761, 0.8618, 0.5476], ["S", "2i", 0.2674, 0.442, 0.1021], ["S", "2i", 0.4175, 0.8224, 0.0239], ["S", "2i", 0.4766, 0.1947, 0.7097]], "relaxed_in": "PBEsol", "starting_structure": "a measured one from the Crystallography Open Database", "before_relaxation": {"space_group": "C2/m", "cell": {"a": 19.878, "b": 3.903, "c": 14.875, "beta": 126.63}, "sites": [["Sm", "4i", 0.24, 0, 0.1333], ["Mn", "2a", 0, 0, 0], ["Mn", "4i", 0.1987, 0, 0.3779], ["Sb", "4i", 0.1056, 0, 0.551], ["Sb", "4i", 0.4627, 0, 0.1893], ["S", "4i", 0.0561, 0, 0.1966], ["S", "4i", 0.1702, 0, 0.8946], ["S", "4i", 0.2549, 0, 0.7081], ["S", "4i", 0.348, 0, 0.5503], ["S", "4i", 0.3959, 0, 0.9754], ["S", "4i", 0.4107, 0, 0.346]]}}, "values": {"volume_Å3_per_atom": 20.75, "density_g_per_cm3": 5.1, "formation_energy_eV_per_atom": -0.782, "band_gap_eV": 0.57, "least_direct_gap_eV": 0.76, "magnetic_order_without_4f_moments": "antiferromagnetic", "net_spin_moment_without_4f_moments_μB_per_formula_unit": 0.0, "largest_atomic_spin_moment_without_4f_moments_μB": 3.93}, "measured": ["The calculation began from the structure of COD 4316011 (Zhao et al., Inorganic Chemistry, 2010, doi:10.1021/ic9025206)."], "notes_on_the_results": {"notes": ["Relaxed Sm₂Mn₃Sb₄S₁₂: space group P-1, 21 atoms in the primitive cell, 20.75 Å³ per atom, 5.10 g/cm³", "The crystal began in space group C2/m with 21 atoms in the primitive cell, and lost some of that symmetry.", "Neighbours: Sm has 8 S at 2.86 to 2.92 Å. Mn1 has 6 S (2 at 2.39, 2 at 2.59 and 2 at 2.64 Å) [MnS₆ octahedron, uneven bonds, angles 86 to 94°]. Mn2 has 6 S (5 at 2.39 to 2.60 and 1 at 3.07 Å) and 1 Mn at 3.05 Å [MnS₆ octahedron, uneven bonds, angles 80 to 102°]. Sb1 has 6 S at 2.53 to 3.04 Å [1 more S at 3.45 Å]. Sb2 has 5 S at 2.48 to 2.92 Å [1 more S at 3.47 Å]. S1 has 3 Sb (1 at 2.56, 1 at 2.63 and 1 at 3.04 Å) and 1 Sm at 2.89 Å. S2 has 2 Mn at 2.39 and 2.41 Å (141° apart) and 2 Sb at 2.66 Å. S3 has 3 Mn (2 at 2.39 and 1 at 2.54 Å) and 2 Sb at 2.85 and 2.92 Å. S4 has 2 Sb at 2.81 Å and 3 Sm (2 at 2.86 and 1 at 2.91 Å). S5 has 1 Sb at 2.53 Å, 2 Mn at 2.59 and 2.64 Å and 2 Sm at 2.88 and 2.90 Å. S6 has 1 Sb at 2.48 Å, 2 Mn at 2.60 and 3.07 Å and 2 Sm at 2.89 and 2.92 Å. The shortest Sb–Sb distance is 3.42 Å, Mn–Sb 3.71 Å, Sm–Mn 3.82 Å, Sm–Sm 3.83 Å and Sm–Sb 3.94 Å.", "Formation energy: −0.782 eV per atom, from rhombohedral Sm (space group R-3m), α-Mn (space group I-43m, taken as ferrimagnetic, unlike the real metal), rhombohedral Sb (space group R-3m) and orthorhombic S₈ (space group Fddd).", "Magnetism: antiferromagnetic, with no net moment. Spins are opposed in all of the Mn2–Mn2 pairs at 3.05 Å and in none at 3.53 Å. The spins form alternating (102) layers, 2.9 Å apart. The pairs that S bridges at over 140° are Mn–S–Mn at 4.53 Å (141°), all opposed. The moments within atomic spheres, whose radii are about 0.4 of each atom's shortest bond and so grow with it, are Mn1 ±3.93, Mn2 ±3.83 μB. Sm's 4f moment is left out, since its 4f electrons are held in the core.", "This is the lowest state found from 16 collinear starts. On one structure from earlier in the search, far from the final one, rougher runs with fewer k-points give the states these energies in meV per Mn, by the share of pairs that are opposed: this order (half of Mn2–Mn2 at 3.27 Å and all of Mn1–Mn2 at 4.52 Å), −125; half of Mn2–Mn2 at 3.27 Å and none of Mn1–Mn2 at 4.52 Å, −94; all of Mn2–Mn2 at 3.27 Å and half of Mn1–Mn2 at 4.52 Å, −92; parallel, 0. With each relaxed and with the full k-points, this state lies 99 meV per Mn below parallel spins. The list leaves out further states, from −50 up. In the list, the states at −92 and 0 are metals.", "Band gap (PBEsol): 0.57 eV, indirect. The least direct gap is 0.76 eV. That is in the zone of the magnetic cell, which is twice as large as the crystal's primitive cell and folds its bands."]}, "run_times": {"this_calculation": ["The learned potential PET-OMat, first guess at the structure, which DFT may not use (21 atoms): 16 s on 4 vCPUs (AMD EPYC).", "VASP, PBEsol single point, 23 runs (spin-polarised): from 1.9 min (21 atoms, 12 k-points, light settings) to 30 min (42 atoms, 40 k-points, light settings) on 32 vCPUs, summing to 5.1 h.", "The learned potential PET-OMat, finite-difference Hessian to precondition DFT's relaxation, 2 runs: 10 s (21 atoms) and 18 s (42 atoms) on 4 vCPUs.", "VASP, PBEsol relaxation, 2 runs (spin-polarised): 23 min (21 atoms, 54 k-points, 5 steps) and 68 min (42 atoms, 12 k-points, 8 steps) on 32 vCPUs.", "VASP, PBEsol single point with band energies (42 atoms, 24 k-points, bands at 245 k-points, spin-polarised): 6.9 h on 32 vCPUs (AMD EPYC).", "Together these used 431 vCPU-hours."]}}